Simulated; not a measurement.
{"formula": "PbZrO3", "space_group": "Pnma", "property": "band gap", "method": {"name": "HSE06, without phonons or spin–orbit coupling, but for the values that name the coupling", "program": "dft", "known_error": "In our tests on 56 compounds of Tl, Pb or Bi, HSE06 without spin–orbit coupling missed the measured gap by 0.5 eV on average, and was usually too wide."}, "notes": ["The change that spin–orbit coupling makes to the gap is from HSE06 made self-consistent with it.", "In our tests on 16 gaps under 4 eV, HSE06 with the coupling was 0.2 eV narrower than measured on average, and it can be 1 eV narrower in an ionic crystal.", "Coordinates of k are in the reciprocal axes of the conventional cell."], "caution": "The crystal's structure or ground state is in some doubt; see the notes after the results.", "values": {"band_gap_eV": 3.69, "gap_type": "indirect, but nearly direct", "valence_top_at": "zone-boundary point k = (0.5, 0, 0.5)", "conduction_bottom_at": "Γ", "least_direct_gap_eV": 3.72, "least_direct_gap_at": "Γ", "band_gap_with_spin_orbit_eV": 3.37, "least_direct_gap_with_spin_orbit_eV": 3.39}, "structure": {"cell": {"a": 5.853, "b": 8.255, "c": 5.847}, "sites": [["Pb", "4c", 0.0132, 0.25, 0.4924], ["Zr", "4a", 0, 0, 0], ["O", "4c", 0.4916, 0.25, 0.5703], ["O", "8d", 0.2177, 0.5379, 0.7173]], "relaxed_in": "r²SCAN", "starting_structure": "a calculated one from the Materials Project"}, "ground_state": {"method": "r²SCAN", "program": "dft", "energy_above_hull_meV_per_atom": 46, "band_gap_eV": 3.11, "band_gap_with_spin_orbit_eV": 2.78, "magnetic_order": "none"}, "notes_on_the_results": {"notes": ["The remaining notes are on the crystal's structure and ground state.", "Another structure of this formula, a measured one (COD 2003071) in space group Pbam, lies 12 meV per atom below the crystal."]}, "run_times": {"this_property": ["HSE06 single point with band energies, 2 runs (20 atoms): 16 s (18 k-points, bands at 1 k-point) and 20 s (24 k-points, bands at 3 k-points) on 16 vCPUs (AMD EPYC).", "HSE06+SOC single point with band energies (20 atoms, 18 k-points, bands at 1 k-point): 74 s on 32 vCPUs (AMD EPYC).", "Together these used 49 vCPU-minutes."]}}